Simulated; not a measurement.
{"material": "4 layers of BN, stacked as Ab Ba Ab Ba", "series": ["4 layers of BN: the stacking changes"], "method": "Plane-wave PAW DFT in VASP, with static nuclei and a dipole correction, for a free-standing stack. It's relaxed in r²SCAN+rVV10 at 550 eV and 15×15 k-points, and again in each of rev-vdW-DF2, optB86b-vdW and LDA, on that method's own lattice. The lattice is the lone layer's. HSE06-D3(BJ) gives single points on the r²SCAN+rVV10 structures, at 450 eV and 12×12 k-points. Levels are generalised Kohn–Sham ones, on the mesh and the lines of symmetry, or for HSE06 on its mesh and at the main method's edges and valleys. Spin–orbit coupling is left out unless it's named, and starts with spin were tried in r²SCAN+rVV10. Each layer's type of structure is assumed, and it may never have been made in that form. The stacking is chosen, and keeps its threefold symmetry. It needn't be the lowest. The FFT grids are set by hand, so that compared runs share them, and VASP warns wherever one is under its accurate size.", "definitions": "A stacking's letters are its planes' sites from the bottom, with capitals for the anions and a space between layers. Two layers are parallel if the sites run the same way from the first plane of each to its second. The binding energy is against the layers alone on the same lattice, per area of one interface, and a spacing is between the facing planes of atoms. The potential's step is the electrostatic potential in the vacuum above less that below, and so is positive where the dipole points up. An electron's vacuum level is that much higher below than above. The polarisation is the dipole per area, which is ε₀ times the step. The moved electrons are those that cross the middle of a gap as the layers are put together.", "known_errors": ["Against measurements, r²SCAN+rVV10's mean absolute error, as a share of their mean, is 16% for the steps of BN's and four dichalcogenides' parallel stacks of 2 to 6 layers (chiefly Wang et al., arXiv:2108.07659, and Cao et al., arXiv:2407.20303; 14 values, mostly too low; 18% in changes between like cases, with 13 of 16 the right way; mark met); 0.3% for hexagonal layers' lattice constants, against their bulk crystals' (11 values, mostly too high; 2.2% in changes between like cases, with 53 of 53 the right way; mark met); 1.6% for the distances between layers' middles, against their bulk crystals' (13 values, mostly too high; 3.4% in changes between like cases, with 67 of 67 the right way; mark met). The marks are our own, and were set beforehand.", "r²SCAN+rVV10's steps are 10% off measured ones in bilayers and 20% in thicker stacks, for BN and dichalcogenides. It puts MoS₂'s above those of WS₂, MoSe₂ and WSe₂, where the one study of all four puts it lowest.", "The LDA has no long-range dispersion. Its binding energies in an early sample of bilayers differ from r²SCAN+rVV10's by 34% (144 cases, mostly below, and 50% at worst).", "Band edges and gaps weren't checked against measurements. These methods' gaps, HSE06's included, are usually under a free layer's quasiparticle gap."], "layers": [{"layer": "BN", "structure": "a flat honeycomb", "r²SCAN+rVV10": {"own_lattice_constant_A": 2.498, "strain_percent": 0.0, "size_of_its_own_step_V": 0.0}}], "each_layer_against_the_one_below": ["antiparallel", "antiparallel", "antiparallel"], "lattice_constant_A": {"r²SCAN+rVV10": 2.498, "rev-vdW-DF2": 2.509, "optB86b-vdW": 2.51, "LDA": 2.489}, "binding_energy_meV_per_A2": {"r²SCAN+rVV10": 21.08, "LDA": 10.05}, "spacings_from_the_bottom_A": {"r²SCAN+rVV10": [3.286, 3.272, 3.286], "rev-vdW-DF2": [3.284, 3.272, 3.284], "optB86b-vdW": [3.27, 3.26, 3.27], "LDA": [3.247, 3.246, 3.247]}, "potential's_step_mV": {"r²SCAN+rVV10": 0.0, "rev-vdW-DF2": 0.0, "optB86b-vdW": 0.0, "LDA": 0.0, "HSE06-D3(BJ)": 0.0}, "methods_agree_on_its_sign": "too small to tell", "polarisation_pC_per_m": {"r²SCAN+rVV10": 0.0, "rev-vdW-DF2": 0.0, "optB86b-vdW": 0.0, "LDA": 0.0, "HSE06-D3(BJ)": 0.0}, "rise_of_the_mean_potential_at_the_atoms_from_each_layer_to_the_next_mV": {"r²SCAN+rVV10": [26.0, 0.0, -26.0], "rev-vdW-DF2": [28.6, -0.1, -28.6], "rev-vdW-DF2 with spin–orbit coupling": [28.6, 0.0, -28.6], "optB86b-vdW": [23.9, 0.0, -23.9], "LDA": [17.1, 0.0, -17.1], "HSE06": [22.8, -0.1, -22.5]}, "electrons_moved_up_across_each_gap_1e12_per_cm2": {"r²SCAN+rVV10": [-0.17, 0.0, 0.17]}, "gap_eV": {"r²SCAN+rVV10": 4.887, "rev-vdW-DF2": 4.249, "rev-vdW-DF2 with spin–orbit coupling": 4.249, "optB86b-vdW": 4.263, "LDA": 4.109, "HSE06": 5.612}, "valence_and_conduction_edges_against_the_vacuum_above_eV": {"r²SCAN+rVV10": [-6.081, -1.194], "rev-vdW-DF2": [-6.026, -1.778], "rev-vdW-DF2 with spin–orbit coupling": [-6.026, -1.778], "optB86b-vdW": [-5.994, -1.731], "LDA": [-6.117, -2.008], "HSE06": [-6.613, -1.002]}, "their_places": {"r²SCAN+rVV10": ["0.93 of the way from Γ to K, with 18%, 32%, 32% and 18% on the layers from the bottom", "M, with 11%, 39%, 39% and 11% on the layers from the bottom"], "rev-vdW-DF2 with spin–orbit coupling": ["0.93 of the way from Γ to K, with 18%, 32%, 32% and 18% on the layers from the bottom", "M, with 12%, 38%, 38% and 12% on the layers from the bottom"], "HSE06": ["0.93 of the way from Γ to K, with 18%, 32%, 32% and 18% on the layers from the bottom", "M, with 12%, 38%, 38% and 12% on the layers from the bottom"]}, "r²SCAN+rVV10_structure": {"cell_A": [[2.1632, -1.2489, 0.0], [2.1632, 1.2489, 0.0], [0.0, 0.0, 24.0]], "fractional_positions": {"N": "0.0000 0.0000 0.2949; 0.3333 0.3333 0.4318; 0.0000 0.0000 0.5682; 0.3333 0.3333 0.7051", "B": "0.3333 0.3333 0.2950; 0.0000 0.0000 0.4318; 0.3333 0.3333 0.5682; 0.0000 0.0000 0.7050"}}, "run_times": ["r²SCAN+rVV10 relaxation in VASP, 3 runs (2 atoms): 38 to 69 s each on 8 vCPUs (AMD EPYC).", "r²SCAN+rVV10 relaxation in VASP (8 atoms): 296 s on 16 vCPUs (AMD EPYC).", "r²SCAN+rVV10 single point and bands in VASP (8 atoms): 85 s on 32 vCPUs (AMD EPYC).", "rev-vdW-DF2 relaxation in VASP, 3 runs (2 to 8 atoms): 31 to 278 s each on 8 vCPUs (AMD EPYC).", "rev-vdW-DF2 single point and bands in VASP (8 atoms): 89 s on 16 vCPUs (AMD EPYC).", "rev-vdW-DF2 single point and bands with spin–orbit coupling in VASP (8 atoms): 205 s on 32 vCPUs (AMD EPYC).", "optB86b-vdW relaxation in VASP, 3 runs (2 to 8 atoms): 43 to 223 s each on 8 vCPUs (AMD EPYC, Intel Xeon).", "optB86b-vdW single point and bands in VASP (8 atoms): 84 s on 16 vCPUs (AMD EPYC).", "LDA relaxation in VASP, 3 runs (2 to 8 atoms): 16 to 213 s each on 8 vCPUs (AMD EPYC).", "LDA single point and bands in VASP (8 atoms): 57 s on 16 vCPUs (AMD EPYC).", "r²SCAN+rVV10 single points with spin in VASP (8 atoms): 268 s on 16 vCPUs (AMD EPYC).", "r²SCAN+rVV10 single points of the layers, together and alone, in VASP (8 atoms): 254 s on 16 vCPUs (AMD EPYC).", "HSE06-D3(BJ) single point in VASP (8 atoms): 198 s on 32 vCPUs (AMD EPYC)."]}